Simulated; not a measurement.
{"formula": "KNaNbF6", "space_group": "C2/c", "property": "band gap", "method": {"name": "HSE06, without phonons or spin–orbit coupling", "program": "dft", "known_error": "In our one test on a magnet of a 4d or 5d metal HSE06's gap was about 2 eV wider than the measured one, and in 44 magnetic insulators of 3d metals it missed by 0.7 eV on average."}, "notes": ["An atomic sphere holds only a third to three quarters of a 4d or 5d ion's spin.", "The remaining notes are on the crystal's structure and ground state.", "r²SCAN can choose the wrong magnetic order, or give one to a crystal that really has none."], "caution": "The crystal's structure or ground state is in some doubt; see the notes after the results.", "structure": {"cell": {"a": 5.591, "b": 10.169, "c": 10.922, "beta": 90}, "sites": [["K", "4a", 0, 0, 0], ["Na", "4e", 0, 0.3357, 0.25], ["Nb", "4e", 0, 0.6657, 0.25], ["F", "8f", 0.1127, 0.4802, 0.6441], ["F", "8f", 0.1429, 0.1894, 0.6506], ["F", "8f", 0.2133, 0.1784, 0.1445]], "relaxed_in": "r²SCAN", "starting_structure": "a calculated one from the Alexandria database"}, "values": {"band_gap_eV": 2.34, "gap_type": "direct", "valence_top_at": "Γ", "conduction_bottom_at": "Γ", "least_direct_gap_eV": 2.34, "sizes_of_the_largest_moments_within_atomic_spheres_μB": {"Nb": 0.49}}, "ground_state": {"method": "r²SCAN", "program": "dft", "energy_above_hull_meV_per_atom": 42, "band_gap_eV": 0.8, "magnetic_order": "ferromagnetic", "kind_of_order_is_decided_in_this_method": false}, "notes_on_the_results": {"notes": ["Both edges belong to the majority spin.", "The remaining notes are on the crystal's structure and ground state.", "The crystal's relaxation began in space group P-31c with 18 atoms in the primitive cell, and didn't keep that symmetry.", "The magnetic order is undecided, since the lowest states are too close to rank with confidence."]}, "run_times": {"this_property": ["HSE06 single point with band energies (18 atoms, 24 k-points, bands at 3 k-points, spin-polarised): 2.1 min on 16 vCPUs (Intel Xeon)."]}}